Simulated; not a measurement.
{"formula": "K2AgFeF6", "space_group": "Fm-3m", "property": "magnetic ground state among collinear orders", "method": {"name": "r²SCAN+U (U = 2.5 eV on Fe)", "program": "dft", "known_error": "On oxides and halides with a U in our tests, it told rightly whether a magnet has a net moment or is an antiferromagnet in 158 of 184, missed measured ordered moments by 0.3 μB on average, and gave an order to 10 of 11 that really have none. Its competing phases and elements may have used any of our builds. Put on one zero, their energies agreed within 0.13 meV per atom in nine of ten, but about one magnetic run in fifty ended in another state."}, "notes": ["The moments are spins alone, and a site's is that within a sphere whose radius is about 0.4 of its atom's shortest bond.", "In our tests on five chlorides and bromides, the gap in r²SCAN with a U was up to 1.5 eV too narrow. We have tested no fluoride, whose gap may be several eV too narrow."], "caution": "Some of these results are doubtful; see the notes after them.", "structure": {"cell": {"a": 8.577}, "sites": [["K", "8c", 0.25, 0.25, 0.25], ["Ag", "4a", 0, 0, 0], ["Fe", "4b", 0.5, 0.5, 0.5], ["F", "24e", 0.2745, 0, 0]], "relaxed_in": "r²SCAN+U (U = 2.5 eV on Fe)", "starting_structure": "a calculated one from the Materials Project"}, "values": {"magnetic_order": "antiferromagnetic", "kind_of_order_is_decided_in_this_method": true, "net_moment_μB_per_formula_unit": 0.0, "site_moments_μB": {"Fe": [4.05, -4.05], "F": [0.09, -0.09]}, "list_of_orders": [{"order": "the ground state's order (spins opposed in 2/3 of the Fe–Fe pairs at 6.06 Å)", "energy_meV_per_magnetic_atom": -8.1}, {"order": "spins opposed in half of the Fe–Fe pairs at 6.06 Å", "energy_meV_per_magnetic_atom": -6.0}, {"order": "parallel spins", "energy_meV_per_magnetic_atom": 0}, {"order": "no moments", "energy_meV_per_magnetic_atom": 3310}]}, "ground_state": {"method": "r²SCAN+U", "program": "dft", "energy_above_hull_meV_per_atom": 19}, "notes_on_the_results": {"notes": ["By their coarse meshes of k-points, the list's energies can be several meV off.", "Another structure of this formula, one from OQMD in space group R-3, lies 12 meV per atom below the crystal.", "Spins are opposed in 2/3 of the Fe–Fe pairs at 6.06 Å and in none at 8.58 Å. The spins form alternating (100) layers, 4.3 Å apart. With its spins parallel, the net moment is 5.00 μB per formula unit, which counts the spin outside the spheres too.", "This is the lowest state found from four collinear starts. The list's distances and energies, per Fe, are from rougher runs with fewer k-points, on the structure relaxed from parallel spins. With the full k-points, and relaxed only where that promised a gain, this state lies 8.1 meV per Fe below parallel spins. Relaxing this order promised next to no gain, so its structure is the one to which the parallel start relaxed. In the list, the state at +3310 is a metal."]}}